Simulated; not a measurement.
{"material": "amorphous Nb₃₀Cu₂₀Ni₂₀Ti₁₅Zr₁₅", "nominal_atomic_percent": {"Cu": 20.0, "Nb": 30.0, "Ni": 20.0, "Ti": 15.0, "Zr": 15.0}, "how_its_cells_were_made": "The learned potential PET-MAD-S 1.6 cooled 6 melts of about 100 atoms (starting temperature 1800 to 2100 K) at 14 to 16 K/ps, with its pressure corrected to DFT's, to 45% of their starting temperature, and then to 300 K in a few ps. VASP, in r²SCAN at one k-point, without spin, then relaxed each glass's atoms and volume at 0 K. So fast a quench leaves more disorder than a real glass has, and the composition may really crystallise or unmix.", "cell": "Number 6 of 6. One cell's values scatter about the glass's.", "atoms_in_the_cell": {"Cu": 20, "Nb": 30, "Ni": 20, "Ti": 15, "Zr": 15}, "structure": {"method": "A learned potential's quench, relaxed in r²SCAN by VASP.", "cubic_cell_side_angstrom": 11.668, "positions_angstrom": {"Cu": [[1.41, 5.08, 7.33], [8.79, 10.85, 3.59], [0.78, 8.91, 6.89], [6.11, 8.65, 2.27], [0.75, 9.42, 4.29], [0.04, 8.25, 11.12], [3.48, 0.94, 2.06], [2.78, 9.33, 5.62], [3.4, 5.56, 8.61], [10.93, 5.19, 8.55], [10.99, 5.07, 6.07], [2.64, 4.71, 0.92], [2.92, 7.13, 6.82], [11.14, 11.38, 3.95], [6.76, 1.03, 9.01], [9.36, 3.46, 5.42], [10.6, 7.23, 7.13], [6.02, 0.47, 11.31], [1.47, 1.45, 9.11], [2.86, 9.01, 8.26]], "Nb": [[5.81, 3.11, 2.92], [6.01, 4.04, 8.35], [5.58, 6.47, 7.17], [7.03, 4.59, 0.87], [2.89, 11.59, 7.54], [5.2, 8.99, 6.82], [4.77, 10.78, 9.09], [9.52, 6.1, 1.49], [1.66, 3.99, 10.09], [2.2, 0.03, 4.21], [4.68, 2.7, 0.59], [8.32, 2.65, 7.66], [7.91, 8.11, 7.45], [10.13, 10.65, 11.19], [9.66, 7.37, 9.78], [5.23, 9.64, 0.03], [11.46, 1.46, 11.17], [8.01, 10.46, 1.14], [4.27, 1.98, 9.71], [2.6, 3.1, 3.1], [9.71, 0.79, 5.89], [6.89, 9.5, 4.55], [11.56, 2.28, 4.25], [3.04, 0.14, 11.2], [8.44, 4.71, 10.13], [9.73, 1.07, 1.95], [4.77, 11.36, 5.48], [0.88, 0.71, 1.93], [10.04, 0.52, 8.74], [8.59, 5.41, 7.37]], "Ni": [[4.41, 9.58, 3.79], [7.07, 6.62, 9.38], [2.29, 5.54, 3.33], [1.28, 4.13, 5.03], [2.95, 3.16, 8.0], [4.55, 5.04, 2.6], [10.32, 3.07, 9.69], [11.25, 5.03, 3.57], [2.37, 7.97, 3.45], [6.66, 2.89, 10.62], [9.31, 8.36, 0.4], [10.99, 7.55, 3.42], [7.27, 7.15, 5.18], [2.15, 2.37, 0.36], [7.39, 1.85, 1.4], [2.31, 6.44, 10.84], [9.38, 3.35, 0.43], [4.46, 1.95, 4.54], [8.59, 8.32, 2.9], [0.84, 10.39, 0.34]], "Ti": [[0.35, 11.49, 6.5], [5.18, 1.89, 6.92], [0.97, 6.77, 5.1], [7.09, 7.37, 0.09], [10.07, 9.67, 8.1], [9.31, 6.14, 4.5], [2.32, 2.0, 5.98], [11.23, 5.39, 10.94], [4.91, 7.86, 9.61], [2.67, 8.89, 10.87], [8.51, 1.33, 10.89], [7.04, 6.21, 2.86], [10.77, 9.57, 2.11], [8.8, 3.72, 2.94], [1.04, 7.11, 8.89]], "Zr": [[4.51, 7.07, 4.41], [5.72, 11.59, 2.4], [9.94, 9.11, 5.26], [2.71, 9.89, 1.92], [7.48, 11.05, 7.01], [7.41, 1.33, 4.53], [3.67, 4.52, 5.87], [4.14, 7.15, 1.26], [7.51, 9.81, 9.86], [0.0, 3.62, 1.52], [0.8, 10.48, 9.35], [11.55, 2.81, 7.42], [0.93, 6.84, 1.55], [6.7, 4.39, 5.33], [4.8, 5.19, 10.74]]}}, "density": {"method": "The volume that VASP's r²SCAN gave after the learned potential's quench.", "known_error": "Against 31 measured amorphous metals it was 3% high on average, and its root-mean-square error in a change was 9%.", "g_per_cm3": 7.65}, "resistivity": {"method": "Calculated by the Kubo–Greenwood formula, in r²SCAN without spin, by our plane-wave PAW DFT code, at 500 eV on a shifted 3×3×3 mesh. The formula's delta function is broadened to a half-width of 0.1 eV at 1/e of its height. The conductivity is averaged over the axes. The structure is VASP's relaxed one, with no thermal motion, so the temperature enters only by the Fermi function. Spin–orbit coupling, localisation beyond the cell, and a real sample's impurities, voids and surfaces are left out.", "known_error": "It narrowly missed our bar on 93 measured amorphous metals with under 40% of Mn, Fe and Co. It was about 10% low on average, and the root-mean-square error of the logarithm was 26% (32% among films), against 53% for one constant. By a split made afterwards, the 71 that are based on transition metals give 21% against 28%, with 83% of clearly different pairs in the right order, where our bar is 85%. All ten that measure over 300 µΩ cm came out at 0.4 to 0.7 of that. Only one of the 93 held nitrogen, and none was a boride or phosphide of an early transition metal.", "cautions": ["Some of these results are doubtful; see the notes after them."], "at_300_k_microohm_cm": 154.0, "at_other_broadenings_microohm_cm": {"0.05 eV": 167.0, "0.2 eV": 148.0, "0.4 eV": 141.0}, "notes_on_the_results": {"cautions": ["In this cell, the program found no broadening at which the conductivity is level at 300 K.", "Among the checked alloys that were calculated at 100 to 200 µΩ cm, one constant did as well as this method (22%), so a small difference from another such alloy may not be real."]}}, "density_of_states": {"method": "Our sums over the same levels, in r²SCAN without spin, by our plane-wave PAW DFT code, each broadened by exp(−x²/s²) with s = 0.15 eV, and counting both spins.", "known_error": "It wasn't checked against measurements. A measured Sommerfeld coefficient is larger than the bare one, by the electrons' coupling to vibrations and spins.", "at_the_fermi_level_per_ev_and_atom": 0.89}, "run_times": ["r²SCAN ground state and Kubo–Greenwood sums in our DFT code (100 atoms): 368 s on 16 vCPUs (AMD EPYC)."]}